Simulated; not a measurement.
{"formula": "Li4GeS4", "space_group": "Pnma", "property": "the band gap in LAK, TASK, mTASK or HLE17, semilocal stand-ins for a hybrid", "method": {"name": "a meta-GGA made for gaps, starting from the crystal as relaxed in r²SCAN", "program": "VASP 6.6.1", "settings": {"functional": "LAK"}, "run_in": "LAK", "in_general": "Each meta-GGA is self-consistent on the ground state's structure and magnetic order, without spin–orbit coupling. Against measured gaps, our mean signed errors for s–p semiconductors and for insulators over 4.5 eV were: TASK +0.1 and −0.5 eV, mTASK +0.4 and +0.5, LAK −0.2 and −2.4, HLE17 −0.3 and −1.7, and r²SCAN −0.6 and −2.5. All were low for oxides with empty d shells, and TASK averaged −0.7 in oxides and fluorides. VASP gives the levels, and our own scripts find the band edges. Any check in GPAW calls Libxc through a wrapper of our own for LAK and HLE17, and makes some of its PAW files afresh."}, "structure": {"cell": {"a": 14.056, "b": 7.744, "c": 6.172}, "sites": [["Li", "4a", 0, 0, 0], ["Li", "4c", 0.0874, 0.25, 0.3724], ["Li", "8d", 0.1778, 0.5012, 0.8135], ["Ge", "4c", 0.4112, 0.25, 0.851], ["S", "4c", 0.0621, 0.25, 0.7684], ["S", "4c", 0.414, 0.25, 0.2091], ["S", "8d", 0.1563, 0.5141, 0.2186]], "relaxed_in": "r²SCAN", "starting_structure": "a measured one from the Crystallography Open Database"}, "values": {"band_gap_in_LAK_in_eV": 3.26, "excess_of_the_least_direct_gap_over_the_band_gap_in_LAK_in_eV": 0.05}, "notes_on_the_results": {"notes": ["Band gap in LAK, by VASP, on the structure that r²SCAN gave: 3.26 eV, indirect, from Γ to a point near k = (0, 0, 0.31). The least direct gap is 3.31 eV, at Γ. Here k is in the reciprocal axes of the conventional cell.", "Band gap in r²SCAN itself, by our DFT code in the ground state: 2.97 eV, indirect, from Γ to a point near k = (0, 0, 0.33)."]}, "run_times": {"this_calculation": ["VASP, LAK ground state and band-edge search (36 atoms, 18 k-points): 19 min on 16 vCPUs (Intel Xeon)."]}}